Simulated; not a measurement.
{"material": "amorphous SiO₂/largely crystalline HfO₂ with an oxide layer of 75% V and 25% Mg", "family": "dipole layers between amorphous silica and largely crystalline hafnia", "design": {"dopant": "Mg", "codopant": "V", "share": 75}, "added_cations_1e14_per_cm2": {"Mg": 1.81, "V": 5.44}, "method": "Learned potentials made this structure. NEP89 quenched the two films, and PET-MAD relaxed them, and then, with every mass set to 25 u, melted the middle of the stack at 5000 K, held it at 3200 K for 4.5 ps, cooled it to 1400 K in 9 ps and then to 100 K, and relaxed it. r²SCAN at 500 eV (PAW, Γ point, dipole correction) then relaxed it for up to 12 steps, towards 0.12 eV/Å. Atoms tagged 0 stayed where the potentials put them, and those tagged 2 moved as one body. The undoped stacks' and crystalline oxides' values were calculated beforehand in the DFT code, with the same PAW files. A threshold shift is the vacuum step of a blank, which is the same stack with a layer of HfO₂, less this stack's.", "check_against_measurements": "This method missed its check: for six elements, differences between mean shifts were 0.32 V off, where 0.25 was allowed and predicting no change gives 0.44. That supports a large change's direction, and not its size. The other quantities are unchecked. No measured shift was compared for V.", "limits": "There is no silicon channel, gate metal or fixed charge, and the layer was put at the interface by hand. The potentials have no explicit long-range electrostatics. PET-MAD's energies favour large dipoles more than r²SCAN's do, so it probably exaggerates differences between layers. The slab's free faces can set its gap. The melt's height is fixed by an assumed volume for each oxide, which the added thickness mostly repeats.", "note": "This is one small glass. Its step scatters from glass to glass by 0.6 to 1.2 V, depending on the layer, so only the mean of many is a prediction. A state's shares are as the DFT code divides it among the atoms, and another division would give other shares.", "zero_of_the_shifts": "The blank only adds HfO₂ to HfO₂, which should shift nothing, yet its vacuum step lies 0.26 ± 0.05 V from that of the stack with no layer, for an unknown cause. So the zero of these shifts is unsure by about that much, and those from the blank were mostly more negative than the measured ones. This layer's mean shift is negative from the blank and positive from the stack with no layer, so the calculation doesn't show which way it moves a threshold.", "threshold_shift_of_all_cells_V": {"mean": -0.154, "standard_error": 0.07, "cells": 122, "mean_from_the_stack_with_no_layer": 0.121}, "r2SCAN": {"vacuum_step_hafnia_less_silica_eV": -0.424, "slab_gap_eV": 1.569, "highest_filled_state_shares": {"O": 0.95, "Si": 0.0, "Hf": 0.05, "V": 0.0, "Mg": 0.0}, "lowest_empty_state_shares": {"O": 0.27, "Si": 0.01, "Hf": 0.01, "V": 0.71, "Mg": 0.0}, "threshold_shift_V": -1.575, "largest_force_left_eV_per_angstrom": 0.092, "dopants": {"Mg": {"effective_coordination_number": 4.35, "oxygen_bond_angstrom": 2.016, "share_of_its_oxygens_on_Si": 0.11, "share_of_its_oxygens_on_Hf": 0.67}, "V": {"effective_coordination_number": 3.77, "oxygen_bond_angstrom": 1.705, "share_of_its_oxygens_on_Si": 0.24, "share_of_its_oxygens_on_Hf": 0.43}}, "Si_O_Si_bridges": 44, "oxygens_on_one_Si": 8, "O_O_bonds": 0}, "HSE06_on_that_structure": {"vacuum_step_hafnia_less_silica_eV": -0.462, "slab_gap_eV": 2.672}, "structure_from_the_learned_potentials": {"cell_angstrom": [10.5, 10.5, 30.0], "elements": "O O O O Si O O Si O O O Si O O Si O O Si O O O O O O O O O O Si O Si O Si O O Si O Si O O O O Si O Si O O Si O O Si Si Si O O Si O O O O O Si Si O Si Si O Si Si Si O O O O O O O O O O O Hf Hf O Hf Hf O O O O O O O O O O O O O Hf O Hf O Hf O O O Hf O O O O Hf O O O O O Hf O Hf O Hf Hf Hf Hf Hf Hf Hf Hf O O O Hf Hf O O Hf O O O Hf O Hf O O O O V O O Mg Mg O V O O O O O O O O O V V O V V", "tags": "1011110101001111001100110100100110001000100101010101011100000001010010011121111122212121112221212222221212111222111122121121111121221222222211121111111111111111111111111", "positions_angstrom": [[0.422, 3.191, 12.368], [8.316, 8.392, 5.678], [3.83, 3.506, 11.969], [3.444, 3.95, 14.643], [0.275, 4.544, 13.329], [6.808, 6.01, 12.13], [6.318, 6.711, 5.499], [3.572, 3.602, 10.364], [1.421, 1.264, 5.753], [6.097, 0.802, 10.642], [6.534, 1.057, 6.178], [5.37, 5.598, 6.191], [3.905, 9.968, 10.36], [4.274, 4.905, 9.696], [8.699, 9.082, 11.693], [7.587, 6.195, 14.862], [9.181, 1.003, 5.819], [1.27, 0.757, 9.05], [7.724, 10.147, 12.399], [6.97, 2.051, 12.834], [0.269, 9.429, 5.954], [5.67, 9.144, 5.986], [8.636, 7.691, 12.467], [3.377, 7.45, 9.387], [2.613, 5.385, 7.794], [4.416, 5.939, 13.138], [7.86, 4.992, 8.355], [8.038, 2.604, 7.536], [5.579, 6.97, 12.661], [3.978, 0.631, 5.954], [2.709, 4.539, 6.41], [8.93, 6.064, 10.399], [3.668, 8.394, 10.69], [3.137, 3.019, 6.707], [5.168, 0.045, 8.251], [8.206, 8.943, 8.578], [0.887, 1.712, 10.258], [0.126, 0.5, 6.336], [1.202, 4.577, 5.817], [2.591, 0.856, 8.123], [1.965, 3.939, 10.234], [9.595, 8.329, 7.999], [6.825, 8.054, 6.26], [4.988, 7.785, 11.381], [2.78, 1.459, 6.622], [4.092, 2.167, 9.761], [8.992, 4.563, 6.016], [8.416, 6.185, 11.95], [10.44, 6.802, 6.025], [5.276, 0.125, 13.201], [10.389, 5.257, 6.498], [1.288, 9.668, 11.473], [3.793, 6.082, 8.634], [10.24, 9.489, 11.876], [9.724, 3.672, 10.073], [6.419, 0.615, 12.206], [3.939, 5.173, 5.522], [8.042, 10.459, 8.012], [7.034, 8.044, 7.889], [0.086, 0.824, 7.949], [4.993, 6.322, 7.591], [9.786, 8.22, 6.384], [7.77, 4.099, 7.006], [8.208, 8.941, 10.167], [9.235, 4.966, 9.225], [4.774, 0.663, 9.704], [6.305, 4.276, 6.347], [5.329, 0.082, 6.628], [0.612, 3.201, 10.742], [7.97, 1.132, 6.901], [10.423, 5.112, 8.133], [1.309, 9.86, 9.858], [9.429, 1.312, 14.013], [5.145, 3.445, 20.816], [5.84, 7.032, 24.447], [5.133, 6.139, 16.311], [2.054, 3.703, 20.497], [9.905, 3.333, 20.83], [4.673, 0.037, 20.887], [1.74, 9.153, 17.612], [8.603, 1.781, 22.684], [1.883, 8.778, 24.073], [4.469, 0.029, 22.974], [4.977, 1.246, 18.532], [9.716, 3.531, 22.974], [1.005, 5.458, 20.427], [5.881, 5.276, 22.491], [7.92, 6.334, 17.353], [7.196, 0.017, 20.594], [0.43, 2.492, 18.616], [8.282, 7.027, 24.499], [3.03, 0.029, 24.498], [3.354, 5.279, 22.685], [2.501, 4.347, 17.121], [0.589, 7.031, 24.445], [10.019, 0.131, 20.742], [5.84, 3.528, 24.449], [0.632, 8.777, 22.488], [3.03, 3.528, 24.501], [1.882, 5.278, 24.073], [8.281, 0.028, 24.497], [7.135, 8.778, 24.074], [4.724, 7.032, 20.916], [1.883, 1.777, 24.073], [10.15, 5.389, 18.949], [0.631, 5.279, 22.487], [7.503, 8.752, 18.866], [3.62, 10.268, 18.21], [9.964, 8.618, 19.059], [3.353, 1.78, 22.684], [8.605, 8.778, 22.684], [8.602, 5.28, 22.683], [8.68, 10.332, 19.211], [4.566, 5.245, 18.728], [9.38, 5.23, 12.844], [7.72, 1.838, 18.769], [8.281, 3.53, 24.501], [5.881, 1.771, 22.491], [5.805, 5.357, 20.393], [0.63, 1.77, 22.489], [8.664, 6.96, 19.267], [4.643, 8.803, 18.817], [7.133, 1.777, 24.075], [0.961, 8.855, 20.341], [0.98, 3.166, 16.692], [9.044, 3.55, 18.98], [1.116, 1.991, 20.418], [5.592, 9.684, 14.975], [4.468, 3.53, 22.977], [5.87, 1.546, 20.355], [3.03, 7.028, 24.498], [5.881, 8.777, 22.491], [2.041, 0.119, 19.832], [9.719, 0.03, 22.972], [7.133, 5.279, 24.075], [3.353, 8.779, 22.684], [0.59, 3.531, 24.443], [4.468, 7.031, 22.974], [5.84, 0.03, 24.447], [0.589, 0.029, 24.445], [9.834, 0.183, 17.391], [5.933, 8.71, 20.333], [6.84, 0.916, 15.482], [9.719, 7.03, 22.972], [2.346, 8.445, 11.678], [4.214, 10.084, 16.256], [9.952, 6.958, 20.938], [7.153, 6.993, 20.551], [0.875, 10.321, 16.803], [5.705, 7.983, 13.884], [1.88, 1.184, 17.028], [8.864, 4.919, 15.702], [6.314, 1.89, 17.241], [6.841, 8.571, 16.139], [4.288, 4.788, 17.151], [0.152, 4.364, 14.918], [9.528, 3.668, 17.016], [1.646, 0.405, 12.521], [0.759, 10.063, 15.002], [5.27, 3.497, 16.865], [1.671, 5.316, 12.971], [7.525, 4.728, 19.484], [1.946, 7.162, 20.142], [1.357, 2.094, 14.777], [3.314, 4.648, 13.224], [6.793, 6.86, 16.146], [7.778, 3.37, 15.001], [7.788, 1.896, 14.362], [0.658, 0.901, 13.91]]}, "structure_after_r2SCAN": {"cell_angstrom": [10.5, 10.5, 30.0], "elements": "O O O O Si O O Si O O O Si O O Si O O Si O O O O O O O O O O Si O Si O Si O O Si O Si O O O O Si O Si O O Si O O Si Si Si O O Si O O O O O Si Si O Si Si O Si Si Si O O O O O O O O O O O Hf Hf O Hf Hf O O O O O O O O O O O O O Hf O Hf O Hf O O O Hf O O O O Hf O O O O O Hf O Hf O Hf Hf Hf Hf Hf Hf Hf Hf O O O Hf Hf O O Hf O O O Hf O Hf O O O O V O O Mg Mg O V O O O O O O O O O V V O V V", "tags": "1011110101001111001100110100100110001000100101010101011100000001010010011121111122212121112221212222221212111222111122121121111121221222222211121111111111111111111111111", "positions_angstrom": [[0.515, 3.186, 12.353], [8.316, 8.392, 5.678], [3.886, 3.447, 11.928], [3.627, 3.89, 14.609], [0.446, 4.539, 13.315], [6.972, 5.997, 12.059], [6.318, 6.711, 5.499], [3.598, 3.574, 10.334], [1.421, 1.264, 5.753], [6.132, 0.798, 10.677], [6.534, 1.057, 6.178], [5.37, 5.598, 6.191], [3.961, 9.948, 10.375], [4.278, 4.9, 9.686], [8.8, 9.096, 11.682], [7.884, 5.972, 14.823], [9.181, 1.003, 5.819], [1.27, 0.757, 9.05], [7.798, 10.114, 12.412], [7.145, 2.009, 12.846], [0.269, 9.429, 5.954], [5.67, 9.144, 5.986], [8.8, 7.7, 12.442], [3.401, 7.456, 9.37], [2.613, 5.385, 7.794], [4.594, 5.88, 13.082], [7.86, 4.992, 8.355], [8.038, 2.604, 7.536], [5.726, 6.924, 12.584], [3.978, 0.631, 5.954], [2.709, 4.539, 6.41], [9.025, 6.105, 10.359], [3.735, 8.367, 10.684], [3.137, 3.019, 6.707], [5.168, 0.045, 8.251], [8.206, 8.943, 8.578], [0.838, 1.672, 10.265], [0.126, 0.5, 6.336], [1.202, 4.577, 5.817], [2.591, 0.856, 8.123], [1.99, 3.868, 10.176], [9.595, 8.329, 7.999], [6.825, 8.054, 6.26], [5.07, 7.746, 11.331], [2.78, 1.459, 6.622], [4.136, 2.152, 9.718], [8.992, 4.563, 6.016], [8.58, 6.195, 11.934], [10.44, 6.802, 6.025], [5.402, 0.101, 13.267], [10.389, 5.257, 6.498], [1.38, 9.646, 11.42], [3.793, 6.082, 8.634], [10.33, 9.555, 11.844], [9.732, 3.676, 10.08], [6.5, 0.604, 12.238], [3.939, 5.173, 5.522], [8.042, 10.459, 8.012], [7.034, 8.044, 7.889], [0.086, 0.824, 7.949], [4.993, 6.322, 7.591], [9.786, 8.22, 6.384], [7.77, 4.099, 7.006], [8.26, 8.961, 10.167], [9.235, 4.966, 9.225], [4.82, 0.653, 9.722], [6.305, 4.276, 6.347], [5.329, 0.082, 6.628], [0.626, 3.181, 10.733], [7.97, 1.132, 6.901], [10.423, 5.112, 8.133], [1.368, 9.837, 9.808], [9.69, 1.125, 13.935], [5.778, 3.047, 20.775], [6.46, 6.622, 24.403], [5.57, 5.914, 16.359], [2.634, 3.301, 20.456], [10.474, 2.928, 20.793], [5.264, -0.378, 20.815], [2.301, 8.928, 17.518], [9.223, 1.37, 22.641], [2.503, 8.367, 24.029], [5.089, -0.382, 22.93], [5.509, 0.914, 18.523], [10.337, 3.12, 22.93], [1.59, 5.068, 20.367], [6.501, 4.865, 22.447], [8.45, 6.061, 17.262], [7.789, -0.4, 20.563], [0.987, 2.192, 18.57], [8.902, 6.616, 24.455], [3.651, -0.382, 24.454], [3.974, 4.868, 22.642], [2.971, 4.119, 17.141], [1.21, 6.62, 24.401], [10.599, -0.288, 20.689], [6.46, 3.118, 24.405], [1.253, 8.366, 22.444], [3.651, 3.118, 24.457], [2.502, 4.868, 24.029], [8.902, -0.383, 24.454], [7.755, 8.367, 24.031], [5.324, 6.63, 20.86], [2.503, 1.366, 24.03], [10.729, 4.98, 18.882], [1.251, 4.868, 22.443], [8.074, 8.339, 18.818], [4.193, 9.894, 18.299], [10.537, 8.218, 18.976], [3.974, 1.369, 22.641], [9.225, 8.367, 22.64], [9.222, 4.869, 22.639], [9.249, 9.915, 19.174], [5.102, 4.841, 18.739], [9.594, 5.265, 12.778], [8.222, 1.482, 18.788], [8.902, 3.119, 24.457], [6.501, 1.36, 22.447], [6.402, 4.966, 20.363], [1.25, 1.359, 22.445], [9.232, 6.552, 19.217], [5.25, 8.404, 18.749], [7.754, 1.366, 24.031], [1.504, 8.434, 20.297], [1.425, 2.944, 16.684], [9.58, 3.147, 18.956], [1.679, 1.617, 20.374], [5.945, 9.547, 14.954], [5.088, 3.119, 22.934], [6.478, 1.149, 20.314], [3.651, 6.617, 24.455], [6.502, 8.366, 22.447], [2.603, -0.268, 19.799], [10.339, -0.381, 22.928], [7.754, 4.868, 24.032], [3.974, 8.368, 22.64], [1.211, 3.12, 24.399], [5.089, 6.62, 22.93], [6.461, -0.381, 24.403], [1.21, -0.382, 24.401], [10.37, -0.112, 17.394], [6.526, 8.306, 20.29], [7.215, 0.745, 15.441], [10.339, 6.618, 22.928], [2.398, 8.393, 11.641], [4.64, 9.837, 16.294], [10.564, 6.576, 20.873], [7.764, 6.597, 20.538], [1.399, 10.088, 16.738], [5.947, 7.92, 13.791], [2.323, 1.0, 16.868], [9.21, 4.715, 15.832], [6.776, 1.654, 17.245], [7.226, 8.356, 16.044], [4.744, 4.513, 17.152], [0.408, 4.349, 14.897], [9.936, 3.272, 16.967], [1.845, 0.379, 12.418], [1.156, 9.925, 14.913], [5.68, 3.207, 16.758], [1.856, 5.28, 12.918], [8.102, 4.408, 19.362], [2.52, 6.766, 20.045], [1.608, 2.003, 14.708], [3.475, 4.606, 13.202], [7.21, 6.651, 16.151], [8.145, 3.214, 14.991], [8.077, 1.769, 14.306], [0.924, 0.774, 13.879]]}, "run_times": ["melt and quench of 2 cells with the learned potential PET-MAD, 64 runs (169 atoms): 4,422 to 5,879 s each on 4 vCPUs (AMD EPYC).", "r²SCAN relaxation, 128 runs (169 atoms): 109 to 1,428 s each on 16 vCPUs (AMD EPYC, Intel Xeon).", "HSE06 single point, 4 runs (169 atoms): 686 to 1,022 s each on 16 vCPUs (AMD EPYC)."]}